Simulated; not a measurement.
{"formula": "K3Tl2US6", "space_group": "P-1", "property": "band gap", "method": {"name": "HSE06, without phonons or spin–orbit coupling", "program": "dft", "known_error": "We have no test on such magnets, and in our tests on four magnetic dioxides of actinides HSE06 missed the measured gap by 0.3 eV on average."}, "notes": ["Whether the gap is direct is judged in the zone of the magnetic cell, which is twice as large as the crystal's primitive cell and folds its bands.", "Spin–orbit coupling, which is left out, may narrow or close this gap.", "In our tests on 202 insulators with thallium, it took 0.15 eV off the gap in the median, and up to 1.0.", "The remaining notes are on the crystal's structure and ground state.", "A partly filled 5f shell has several states in r²SCAN, and a calculation can end in one that is up to 0.1 eV per atom above the lowest, with another gap and another ranking of the magnetic orders. An order of the 5f electrons can distort a crystal far more here than it really does: in our tests it strained a cubic one by 3.5%.", "The ground state's moments on uranium are the spins alone, without the orbital moments that spin–orbit coupling brings. The real moments on uranium, and their order, may be quite different, or they may vanish.", "r²SCAN puts the filled 5f levels of uranium too high and the empty ones too low, so the real gap may be much wider than r²SCAN's.", "r²SCAN+rVV10 can choose the wrong magnetic order, or give one to a crystal that really has none."], "caution": "The crystal's structure or ground state is in some doubt; see the notes after the results.", "values": {"band_gap_eV": 0.74, "gap_type": "indirect, but nearly direct", "least_direct_gap_eV": 0.76, "band_gap_with_spin_orbit_eV": null, "sizes_of_the_largest_moments_within_atomic_spheres_μB": {"U": 1.11}}, "structure": {"cell": {"a": 7.243, "b": 7.46, "c": 12.74, "alpha": 73.49, "beta": 89.88, "gamma": 81.18}, "sites": [["K", "1a", 0, 0, 0], ["K", "1f", 0.5, 0, 0.5], ["K", "2i", 0.0119, 0.9926, 0.6546], ["K", "2i", 0.4706, 0.9873, 0.8355], ["Tl", "2i", 0.2438, 0.4969, 0.9219], ["Tl", "2i", 0.2519, 0.4928, 0.5858], ["U", "2i", 0.255, 0.5106, 0.2583], ["S", "2i", 0.0773, 0.2853, 0.7739], ["S", "2i", 0.1341, 0.3014, 0.4432], ["S", "2i", 0.1572, 0.2896, 0.1588], ["S", "2i", 0.3601, 0.7192, 0.0804], ["S", "2i", 0.3719, 0.7166, 0.3729], ["S", "2i", 0.411, 0.6964, 0.7036]], "relaxed_in": "r²SCAN+rVV10", "starting_structure": "a calculated one from the Alexandria database"}, "ground_state": {"method": "r²SCAN+rVV10", "program": "dft", "energy_above_hull_meV_per_atom": 50, "band_gap_eV": 0.36, "band_gap_with_spin_orbit_eV": 0.3, "magnetic_order": "antiferromagnetic", "kind_of_order_is_decided_in_this_method": false}, "notes_on_the_results": {"notes": ["HSE06 was started in more than one way, since it can stay in whichever state of an open shell it begins with.", "The run that is given began from a filling of the orbitals that a search in PBEsol+U had found, with a U on the d or f orbitals in its semilocal first stage alone.", "It ends 21 meV per atom below the state that HSE06 reaches from r²SCAN+rVV10's moments alone, on the same structure.", "Its moments differ in size from r²SCAN+rVV10's: 1.11 μB on one U, against 0.64.", "HSE06 with spin–orbit coupling isn't set up here for magnets. The change that the coupling makes in r²SCAN+rVV10 would leave a gap of 0.68 eV, but what it does to this partly filled shell there needn't hold in HSE06.", "The remaining notes are on the crystal's structure and ground state.", "The crystal's relaxation began in space group C2/m with 12 atoms in the primitive cell, and didn't keep that symmetry.", "Against the structure on which the magnetic orders were first compared, the lowest one's relaxation shifts atoms by up to 0.26 Å.", "The ground state's band edges weren't searched for again with spin–orbit coupling, so its gap with that may be too wide."]}, "run_times": {"this_property": ["HSE06 single point with band energies, 2 runs (48 atoms, 4 k-points, bands at 11 k-points, spin-polarised): 56 to 90 min each on 32 vCPUs (Intel Xeon).", "PBEsol+U single point, with its SCF unconverged, 2 runs (48 atoms, 2 k-points, spin-polarised): 6.0 to 8.1 min each on 4 vCPUs (Intel Xeon).", "PBEsol+U single point (48 atoms, 2 k-points, spin-polarised): 5.2 min on 16 vCPUs (Intel Xeon).", "PBEsol+U single point (48 atoms, 2 k-points, spin-polarised): 32 s on 4 vCPUs (Intel Xeon).", "PBEsol+U search for the lowest filling of the orbitals (48 atoms, 2 k-points, spin-polarised, light settings): 8.5 min on 4 vCPUs (Intel Xeon).", "Together these used 81 vCPU-hours."]}}